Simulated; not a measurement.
{"formula": "Ca2MgAs2", "space_group": "Cmc2_1", "property": "point defect", "of": {"defect": "Ca on Mg's site"}, "method": {"name": "HSE06 supercell at one k-point, with the atoms held where r²SCAN+rVV10 left them after a search in PBEsol, and corrected for its size", "program": "VASP 6.6.1, with our DFT code for the band gap and the permittivities, and pydefect 0.10.1 for the correction"}, "notes": ["Charges from +2 to −2 were calculated, in a supercell of 50 atoms whose images lie 11.0 Å apart. There, at one mean-value k-point, away from Γ, VASP relaxed 15 defect structures with PBEsol, and then, with r²SCAN+rVV10, the best at each charge that the defect held. A relaxation stops, often at its first step in the second functional, once it is predicted to gain under 4 meV more in the first or 8 meV in the second, and that gain is counted. One that runs out of steps may have up to 50 meV left. The size correction (after Kumagai and Oba) uses a static permittivity of 14.3 to 15.1 by axis.", "An electron that might trap itself beside it wasn't sought. Only the nearest neighbours are listed, so longer bonds may be left out.", "The remaining notes are on the crystal's structure and ground state.", "The gap in r²SCAN+rVV10 is typically 20 to 30% too narrow, by our tests."], "values": {"host_band_gap_eV": 1.9, "stable_charges": [0], "transition_levels": []}, "structure": {"cell": {"a": 4.284, "b": 16.198, "c": 7.205}, "sites": [["Ca", "4a", 0, 0.0345, 0], ["Ca", "4a", 0, 0.2013, 0.3364], ["Mg", "4a", 0, 0.4022, 0.157], ["As", "4a", 0, 0.1767, 0.7513], ["As", "4a", 0, 0.4383, 0.7918]], "relaxed_in": "r²SCAN+rVV10", "starting_structure": "a calculated one, made by putting other elements into a structure from the Materials Project or the Crystallography Open Database and relaxing it with the learned potential PET-OMat"}, "ground_state": {"method": "r²SCAN+rVV10", "program": "our DFT code", "energy_above_hull_meV_per_atom": 0, "magnetic_order": "none"}, "notes_on_the_results": {"notes": ["VASP then ran HSE06 on two of the defect's structures and on the perfect cell, with the atoms held. Those are the states that were stable in r²SCAN or might become so, and the hybrid hasn't tested any other charge. The valence-band top is the perfect cell's highest level, moved by r²SCAN's step from its k-point to the true top, and the gap of 1.9 eV is HSE06's by our DFT code.", "The defect is neutral at every Fermi level, with no level found in the gap. No positive state was found to be stable in the gap. No negative state was found to be stable in the gap (though the crossing (0/−1) lies only 0.49 eV inside the conduction band).", "Counting from the valence-band top, the study from r²SCAN+rVV10's energies, in the same gap, has no level in the gap.", "At a charge of 0, it has 4 As at 2.72 to 2.87 Å, where Mg had 4 As at 2.58 to 2.76 Å."], "on_the_method": {"known_error": "This sort of defect wasn't checked systematically, but donors' levels deeper than 0.1 eV were 0.3 eV from measured ones on average, and anion vacancies' 0.5 eV."}}, "run_times": {"this_property": ["Our DFT code, r²SCAN single point, 2 runs (10 atoms): 10 s (48 k-points) and 23 s (162 k-points) on 4 vCPUs (AMD EPYC).", "Our DFT code, r²SCAN single point with band energies, 4 runs (10 atoms, 48 k-points): from 9 s (bands at 7 k-points) to 32 s (bands at 67 k-points) on 4 vCPUs (AMD EPYC), summing to 66 s.", "Our DFT code, HSE06 single point with band energies (10 atoms, 48 k-points, bands at 2 k-points): 75 s on 16 vCPUs (AMD EPYC).", "Our DFT code, r²SCAN single point with band energies (10 atoms, 80 k-points, bands at 4 k-points): 14 s on 4 vCPUs (AMD EPYC).", "Our DFT code, r²SCAN DFPT Γ-point phonons, permittivity and Born charges with their ground state (10 atoms, 60 k-points, further k-points of its own for the field's response): 41 s on 16 vCPUs (AMD EPYC).", "pydefect, finite-size charge corrections, 15 runs: 2 to 3 s each on 4 vCPUs, summing to 32 s.", "Its runs, timed or not, include those on the perfect crystal, and the semilocal search for the defect's structures."]}}